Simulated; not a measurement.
{"formula": "AgAu4Sn", "space_group": "C2/m", "property": "orbital make-up of the electronic states", "method": {"name": "r²SCAN, with Löwdin's projections of the states", "program": "our DFT code", "known_error": "In our tests on 61 crystals, our DFT code and VASP agreed within 0.05 eV on a centre and 1 point on a share nine times in ten, but another choice of orbitals often changes a share by 10 to 60% of itself, and typically moves a centre by 0.1 eV, or by 0.3 for an early metal's d and 0.7 for a metal's p."}, "notes": ["Our DFT code projects the states on free atoms' orbitals, made orthogonal by Löwdin's method, and our own script averages over energy, so counts and shares are approximate.", "A shell's centre is the mean energy of the middle 80% of its filled states, over all its element's atoms, and its marks are the means around their 10% and 90% points. Its count includes its share of the bonds, so a formally empty shell has one too.", "Energies are from the Fermi level, and states are counted down to −12 eV, or −17 for Sn 5s and Sn 5p. A shell may have gaps between its marks, so its centre is a mean and needn't be a level. Weight in a distant band can pull a mark far out, and the centre too.", "Densities of states are of both spins, and are converged to about 5%, except beside narrow peaks and in dips. Those at the Fermi level are averaged over about 0.1 eV, so beside a steep edge they take in its tail.", "These states are calculated without spin–orbit coupling, which would split Au 5d and Sn 5p."], "caution": "Some of these results are doubtful; see the notes after them.", "structure": {"cell": {"a": 5.058, "b": 8.977, "c": 5.091, "beta": 107.57}, "sites": [["Ag", "2a", 0, 0, 0], ["Au", "4g", 0, 0.3326, 0], ["Au", "4h", 0, 0.1645, 0.5], ["Sn", "2d", 0, 0.5, 0.5]], "relaxed_in": "r²SCAN", "starting_structure": "a calculated one from the Alexandria database"}, "values": {"filled_shells": {"Ag 4d": {"electrons_per_atom": 9.8, "centre_eV": -4.84, "lower_mark_eV": -6.3, "upper_mark_eV": -3.2}, "Au 5d": {"electrons_per_atom": 9.7, "centre_eV": -4.6, "lower_mark_eV": -6.4, "upper_mark_eV": -2.9}, "Sn 5s": {"electrons_per_atom": 1.7, "centre_eV": -7.47, "lower_mark_eV": -10.1, "upper_mark_eV": -1.2}, "Sn 5p": {"electrons_per_atom": 2.9, "centre_eV": -4.36, "lower_mark_eV": -7.4, "upper_mark_eV": -0.8}}, "states_at_the_fermi_level_per_eV_per_atom": 0.25, "mean_states_per_eV_per_atom_in_ranges_from_the_fermi_level": {"−1.5 to 0 eV": 0.3, "−0.3 to 0 eV": 0.25, "0 to 0.3 eV": 0.26, "0 to 1.5 eV": 0.3}, "shares_at_the_fermi_level_percent": {"Sn 5p": 24, "Au 5d": 17, "Sn 5s": 4, "Ag 4d": 3, "the rest": 51}, "states_at_the_fermi_level_per_eV_per_atom_of_its_element": {"Ag 4d": 0.045, "Au 5d": 0.064, "Sn 5s": 0.065, "Sn 5p": 0.36}}, "ground_state": {"method": "r²SCAN", "program": "our DFT code", "energy_above_hull_meV_per_atom": 53, "magnetic_order": "none"}, "notes_on_the_results": {"notes": ["Within 1.5 eV of the Fermi level the density of states, per eV and atom and averaged over about 0.1 eV, is highest (0.37) at −1.25 eV. Within 1.5 eV of the Fermi level it is lowest (0.25) at +0.05 eV.", "The rest of the states lies in shells that aren't named, such as most elements' outer s, or in no orbital, as between the atoms. At the Fermi level it is so large that the named shells are a poor description. Most metals' empty p shells aren't projected on, so their neighbours' counts and shares take in part of that weight."]}, "run_times": {"this_property": ["Our DFT code, r²SCAN single point with density of states (6 atoms, 648 k-points, 3,584-point k-mesh for the density of states): 33 s on 16 vCPUs (AMD EPYC)."]}}